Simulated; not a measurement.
{"property": "XPS core-level shifts at a defect", "host": "cubic BN", "formula": "BN", "space_group": "F-43m", "defect": "C on a site of B next to Si on a site of B", "symbol": "C_B–Si_B(0)", "charge": 0, "series": ["Core-level shifts of C in cubic BN", "Core-level shifts of Si in cubic BN", "Core-level shifts of the host's atoms around a guest on a site of B next to Si on a site of B in cubic BN"], "method": "Every value is calculated by DFT, and not measured, in the plane-wave PAW program VASP 6.6.1. The cell has 216 sites, on a lattice from r²SCAN in our DFT code, with one mean-value k-point, a cutoff of 410 eV and the PAW files B_GW, C, N and Si_GW. The start is the lowest state of this charge in an earlier search of many sites, shapes and spins, in r²SCAN and HSE06. Its relaxation is in the meta-GGA r²SCAN, as a closed shell. That state's bonds, charges and core levels are used to choose at most three atoms, within 5.5 Å of the defect. On that structure, r²SCAN, the screened hybrid HSE06 and the GGA PBEsol give each one's binding energy as the difference of two total energies (ΔSCF), without and with a whole core hole. Its electron leaves the cell, the valence electrons relax, and the atoms and the other core electrons are held. The hole has no spin, and there is no spin–orbit coupling. Such an energy holds a constant of the PAW file, so only its shift is given, from a reference in the same supercell. Our own code aligns each cell with the perfect one by its far atoms' core levels, and takes out the potential of a charged defect's images, as Kumagai and Oba's point charges (Phys. Rev. B 89, 195205) in the crystal's calculated static permittivity. Bader charges are from critic2, with the smooth valence density summed in the whole density's basins, so they can differ from all-electron ones. The warm-ups start from neutral atoms' density, which in a charged cell draws a harmless warning from VASP's mixer (BRMIX).", "definitions": "A positive shift is to a higher binding energy. It's that between two peaks of one sample, with one Fermi level, in the limit of few defects. A defect that moves the Fermi level also moves all the peaks together, which isn't counted. A charged defect's own potential is counted, with no screening by free carriers or by a nearby defect of the other sign. The initial-state part is from the Kohn–Sham core level in the ground state, and the screening part is the rest, which is negative where the electrons screen the hole better than at the reference. The final state is the one that an SCF with a closed shell reached, and there are no satellites, widths or intensities. Few atoms lie beside a dilute defect, so a shift doesn't show that its peak could be seen. A small v is a vacancy.", "lab_check": "This method missed its lab check, whose mark was a mean miss of 25%. On 36 shifts of a host's atom with one or two known bonds changed, r²SCAN's mean miss was 0.63 eV, or 56% of the measured shifts' mean size (59% in HSE06 and 52% in PBEsol). Of the 34 that were measured at 0.3 eV or more, it gave 33 the right sign and 1 almost no shift, but it gave the smaller shift of Si–H in silicon the wrong sign. All are lines of O, C, Si, Ge or As, so no metal's line was checked, and none was measured at a lone defect in a bulk crystal. They are of the same bond at a surface, at an interface or in a film, where its strain, screening and charge differ. Our shift was too large in 13 of the 14 where our defect was charged (mostly O–H), and too small in 15 of the 22 where it was neutral. On 6 shifts between two forms of a guest, mostly in heavily doped or implanted samples, r²SCAN's mean miss was 2.55 eV (89%), with every sign right. Most of that miss is from two shifts in SiO₂ between forms of opposite charge, which it made about 2.5 times too large.", "known_error": "In our tests in r²SCAN, a cell about twice as large moved 35 shifts at 16 charged defects by a mean 0.02 eV (1.5% of their mean size) and at most 0.08, and 12 shifts at 6 neutral ones by a mean 0.04 eV (6%) and at most 0.15, at a deep defect in silicon. A cutoff of 600 eV with harder PAW files for the light elements moved 20 shifts by a mean 0.01 eV (0.7%). Like atoms' core levels in the perfect cells differ by up to 0.04 eV, and mostly by under 0.01, so a shift of under 0.1 eV means little. Searching 61 defects again, with three times the random moves, found a lower state at 7 of their 183 stable charges (4%).", "notes": ["In our tests on a few gas molecules, the frozen core of this PAW file for Si made Si 2p shifts about 10% larger than all-electron ΔSCF's in PySCF with bonds to F or Cl, and about 20% with bonds to O."], "lines": [{"line": "C 1s", "atom": "C1", "which": "the defect's own C", "neighbours_in_r²SCAN": "3 N at 1.49 to 1.53 Å and 1 Si at 1.87 Å", "Bader_charge_in_r²SCAN_e": 0.37, "against": "the line of C_N(-1) in the same crystal", "shift_eV": {"r²SCAN": 5.85, "HSE06": 5.95, "PBEsol": 5.7}, "agreement_between_methods": "The three methods agree on the sign. They span 0.25 eV, or 4% of their mean size.", "parts_in_r²SCAN_eV": {"initial_state": 6.23, "screening": -0.38}, "alignment_and_images_included_in_r²SCAN_eV": 0.64, "reference_sites_in_r²SCAN": [{"neighbours": "4 B at 1.55 Å", "Bader_charge_e": -2.47}]}, {"line": "Si 2p", "atom": "Si2", "which": "the defect's own Si", "neighbours_in_r²SCAN": "4 N at 1.69 to 1.77 Å and 1 C at 1.87 Å", "Bader_charge_in_r²SCAN_e": 3.08, "against": "the line of Si_B(+1) in the same crystal", "shift_eV": {"r²SCAN": -1.44, "HSE06": -1.45, "PBEsol": -1.43}, "agreement_between_methods": "The three methods agree on the sign. They span 0.02 eV, or 1% of their mean size.", "parts_in_r²SCAN_eV": {"initial_state": -1.23, "screening": -0.21}, "alignment_and_images_included_in_r²SCAN_eV": -0.5, "reference_sites_in_r²SCAN": [{"neighbours": "4 N at 1.68 Å", "Bader_charge_e": 3.08}]}, {"line": "N 1s", "atom": "N5", "which": "the N whose bonds the defect changes most, or one of several such, which is on or near a site of its own, 1.5 Å from the nearest part of the defect", "neighbours_in_r²SCAN": "1 C at 1.53 Å, 2 B at 1.53 Å and 1 Si at 1.70 Å", "Bader_charge_in_r²SCAN_e": -1.88, "against": "the line of N in the perfect crystal", "shift_eV": {"r²SCAN": 0.37, "HSE06": 0.38, "PBEsol": 0.39}, "agreement_between_methods": "The three methods agree on the sign. They span 0.02 eV, or 5% of their mean size.", "parts_in_r²SCAN_eV": {"initial_state": 0.61, "screening": -0.24}, "alignment_and_images_included_in_r²SCAN_eV": 0.11, "reference_sites_in_r²SCAN": [{"neighbours": "4 B at 1.56 Å", "Bader_charge_e": -2.19}]}], "structure_in_r²SCAN": {"shape": "One C lies 0.65 Å from a 4-fold site of B, with 3 N at 1.49 to 1.53 Å and 1 Si at 1.87 Å. One Si lies on a 4-fold site of B, with 4 N at 1.69 to 1.77 Å and 1 C at 1.87 Å. Those two atoms are 1.87 Å apart.", "largest_force_eV_per_Å": 0.03, "triplet_above_the_closed_shell_at_this_structure_and_k_point_eV": 4.17, "nearest_and_most_shifted_atoms": {"columns": "atom, x, y and z (Å from the defect's middle), Bader charge (e), and initial-state shift (eV; B 1s, C 1s, N 1s and Si 2p) from its own site in the perfect crystal, or for one of the defect's own atoms from its reference", "rows": ["C1 0.118 0.656 -0.656 +0.37 +6.23", "Si2 -0.117 -0.656 0.656 +3.08 -1.23", "N3 0.712 1.906 -0.113 -1.84 +1.01", "N4 0.712 0.113 -1.906 -1.84 +1.01", "N5 -1.280 0.223 -0.223 -1.88 +0.61", "N6 0.788 -1.790 -0.219 -2.26 +0.10", "N7 0.788 0.220 1.790 -2.26 +0.10", "N8 -1.130 -1.686 1.686 -2.24 +0.14", "B9 1.668 -0.808 -1.071 +2.21 +0.32", "B10 1.668 1.072 0.808 +2.21 +0.32", "N11 -1.211 2.042 -2.041 -2.18 -2.47", "N12 2.532 0.131 -0.131 -2.19 +0.17", "B13 -0.204 -2.612 -1.080 +2.20 +0.28", "B14 -0.204 1.081 2.612 +2.20 +0.28", "B15 -0.229 -0.747 -2.845 +2.20 +0.22", "B16 -0.229 2.845 0.747 +2.20 +0.22", "B17 -2.017 1.103 -2.851 +2.20 -0.64", "B18 -2.017 2.852 -1.103 +2.20 -0.64", "B19 -0.269 2.844 -2.843 +2.21 -0.67", "N20 -1.127 3.784 -3.784 -2.20 -0.39"]}, "references": {"C_N(-1)": "One C lies on a 4-fold site of N, with 4 B at 1.55 Å.", "Si_B(+1)": "One Si lies on a 4-fold site of B, with 4 N at 1.68 Å."}, "primitive_cell_Å": ["1.8049 -1.8049 0.0000", "-1.8049 0.0000 -1.8049", "1.8049 1.8049 0.0000"], "supercell_matrix": [[-3, 0, 3], [-3, 0, -3], [-3, -6, -3]], "nearest_image_Å": 10.8}, "run_times": ["r²SCAN relaxation in VASP, with core levels and a triplet's single point, 3 runs (216 atoms): 318 to 377 s each on 16 vCPUs (AMD EPYC, Intel Xeon).", "r²SCAN relaxation of the perfect cell in VASP, with core levels (216 atoms): 154 s on 16 vCPUs (AMD EPYC).", "r²SCAN single point in VASP, and its Bader charges in critic2, 4 runs (216 atoms): 117 to 182 s each on 16 vCPUs (AMD EPYC, Intel Xeon).", "r²SCAN single points without a core hole and with each, in VASP, from a semilocal warm-up, 4 runs (216 atoms): 181 to 410 s each on 16 vCPUs (AMD EPYC).", "HSE06 single point without a core hole, in VASP, from a semilocal warm-up, 4 runs (216 atoms): 381 to 667 s each on 16 vCPUs (AMD EPYC, Intel Xeon).", "HSE06 single point with a core hole, in VASP, from a semilocal warm-up, 6 runs (216 atoms): 319 to 3,540 s each on 16 vCPUs (AMD EPYC, Intel Xeon).", "PBEsol single points without a core hole and with each, in VASP, from a semilocal warm-up, 4 runs (216 atoms): 101 to 196 s each on 16 vCPUs (AMD EPYC).", "PBEsol single point without a core hole, in VASP, from a semilocal warm-up (216 atoms): 150 s on 16 vCPUs (AMD EPYC)."]}